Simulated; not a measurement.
{"property": "capture of carriers at a defect's level", "host": "α-Al₂O₃", "formula": "Al2O3", "space_group": "R-3c", "defect": "Mg on a site of Al next to an interstitial Cu", "symbol": "Mg_Al–Cu_i", "level": "(0/-1)", "method": "Every value is calculated by DFT, and not measured, in our plane-wave PAW DFT code. Each is under its method's name: the screened hybrid HSE06; DD-r²SCAN, which is r²SCAN with a share of 1/ε∞ = 0.322 of unscreened exact exchange; the middle-range hybrid HISS; or plain r²SCAN, whose gap is too narrow. The cell has 190 sites, on r²SCAN's lattice, with one mean-value k-point and smooth cutoffs centred on 510 eV (HSE06 and HISS) and 540 eV (DD-r²SCAN and r²SCAN). Each charge's start came from a search of many sites, shapes and spins in r²SCAN and HSE06, on an earlier build. HSE06 relaxed those starts. To find two states that a downhill path joins, one charge's structure is then given the other charge and relaxed. Each method relaxed both states at those spins, and followed each along the line through the minima, with closed shells kept unpolarised. Lower electronic states were searched for at both minima's structures, and not at the other points. The points take a looser SCF tolerance than the default, which moved a test's energy by under 0.2 meV. Where the carrier leaves its orbital on the defect, the difference of the two curves is extended as a straight line. Levels have Kumagai and Oba's correction (Phys. Rev. B 89, 195205), and count from that method's own band edges. The ions beyond the cell are added, as a second vibration that a point charge displaces, to the relaxation energies, Huang–Rhys factors, light, barriers and cross-sections. Cross-sections follow Alkauskas, Yan and Van de Walle (Phys. Rev. B 90, 075202), on each method's anharmonic curves. All take HSE06's electron–phonon coupling with the bands within 26 meV of the edge, uncorrected for the cell's charge, and a point charge's Sommerfeld factor at HSE06's harmonic mean mass. That analysis is by our own code. There is no spin–orbit coupling, dispersion term, vibrational entropy or narrowing of the gap by vibrations.", "lab_check": {"result": "This kind missed most of the marks that were set before it was compared with measurements. Only its levels passed. The figures are HSE06's, mostly for Si, Ge and GaN, and no gate oxide or silicon nitride was checked.", "levels": "Passed in HSE06 and DD-r²SCAN, and missed in the other two. 55 of 57 were found, and missed by 0.13 eV on average (10% of the gap), and by up to 0.67. DD-r²SCAN's missed by 0.13, HISS's by 0.18 and r²SCAN's by 0.28. Differences within a host missed by 0.14 eV, which is 90% of their mean size, though those over 0.2 eV had the right sign in 93% of pairs. The only three in oxides (Ga₂O₃ and ZnO) were all about 0.4 eV too shallow (34 to 71% of their depth). HSE06's gaps of GaN and AlN are 8% too narrow, and the other hybrids' 5 to 16% too wide. Oxides' gaps may be further off.", "relaxation_energies": "Missed. 20 were too large by 0.17 eV on average (53% of the measured mean), as an offset and not a factor, and the other hybrids' were larger still. In GaN about 0.07 eV of that comes from how the measured ones are defined. Changes within a host were good to 28%, and those over 0.1 eV had the right sign in 96% of pairs. Ten phonon energies were 37% too low, largely as they leave out the ions beyond the cell.", "light": "Missed. All 16 energies were too low, by 0.45 eV on average (17%; DD-r²SCAN's missed by 12% and HISS's by 11%) and by up to 1.3 in ZnO, though changes over 0.2 eV within a host all had the right sign. Ten widths in GaN were within 11% on average, but their order was unreliable.", "cross_sections": "Missed badly. 30 of 44 got a value. The 16 that release under three times their relaxation energy were off by a median factor of 10, and by up to 10⁵. The other 14 were off by a median factor of about 6,000, and by up to 10¹⁰ or more, nearly all too low, as were all 7 at attractive centres.", "barriers": "Missed. The cross-sections' own had a value for only 11, which missed by 0.02 eV on average, or as much as their size. Of the 16 classical barriers on the curves, 8 were under 0.1 eV, and the rest were 0.12 to 2.3 eV. So a high barrier or a small cross-section here doesn't show that the real capture is slow."}, "known_error": "A random sample, of 69 levels of 25 defects, was repeated in HSE06 in a cell about twice as large, at one k-point. In gaps over 2 eV the levels moved by 0.3% of the gap on average, the relaxation energies by 1.5% of their mean and the barriers by 5% of theirs. In narrower gaps those were 1.3%, 7% and 27%, the last mostly in a few cases. Cross-sections typically moved under twofold, but at worst by over 10⁵ (in Ge). By the later, fuller set of those repeats, about one in nine distances between the minima, and one in seven Huang–Rhys factors, moved by 10% or more. Searching 26 crossings in all coordinates changed their barriers by about 20% of their mean, and lowered 5 by over 0.1 eV. In a small cell, VASP's HSE06 repeated 172 sums of the two relaxation energies to 0.3% of their mean in the wider gaps, and to 0.5% in the narrower. In one more it ended in another electronic state, and was 55% higher. A barrier that rests on an extended curve is rough. Searching 61 defects again, with three times the random moves, found a lower state at 7 of their 183 stable charges (4%).", "definitions": "Q is the mass-weighted distance along the straight line from the higher charge's minimum (x = 0) to the lower's (x = 1). A charge's relaxation energy is its energy at the other's structure above its own minimum. Its phonon energy is from the cell's curvature along Q about that minimum, and its Huang–Rhys factor counts the phonons in its relaxation. A barrier on the curves is the least classical energy at which the two states meet, with the carrier at its band's edge. Tunnelling or a crossing off the line can make a real activation energy far lower, and a repulsive centre's field adds to it. Marcus's is (released − λ)²/4λ, for the mean relaxation energy λ, where the two are within twofold. A capture is inverted if it releases more than the final charge's relaxation energy. Light's energies are vertical ones, between the level and that band's edge. They're given where they lie in the gap and both charges keep the carrier on the defect, and don't show that it glows. A width is at half height, for a Gaussian. It takes one vibration along the line for all those in the cell, and so is narrower than they would give wherever soft and stiff ones both take part. A cross-section is for direct capture by many phonons alone, into one final structure, and is the coefficient over √(3kT/m), with the density-of-states mass. It leaves out capture through excited or hydrogen-like states, other vibrations, Auger capture and light, so a real one can be far larger. The carrier is taken to be in its band, though many oxides trap holes by themselves. A host's atom between the sites, with an empty site beside it, has sometimes just swung aside by about 1 Å, with its bonds whole. A small v is a vacancy.", "notes_with_values_in_HSE06_unless_they_name_another_method": ["Some of these results are doubtful; see the notes after them."], "band_gap_eV": {"HSE06": 8.11, "DD-r²SCAN": 10.15, "HISS": 9.45, "r²SCAN": 7.15}, "level_above_valence_band_eV": {"HSE06": 7.91, "DD-r²SCAN": 9.05, "HISS": 8.7, "r²SCAN": 7.07}, "distance_between_the_minima_u½Å": {"HSE06": 2.73, "DD-r²SCAN": 2.96, "HISS": 2.95, "r²SCAN": 2.63}, "longest_move_of_an_atom_Å": {"HSE06": 0.26, "DD-r²SCAN": 0.27, "HISS": 0.27, "r²SCAN": 0.25}, "part_of_each_relaxation_energy_from_ions_beyond_the_cell_eV": 0.39, "states": [{"charge": 0, "net_spin_μB": 0, "structure_in_HSE06": "One Cu lies between the sites, with 6 O at 2.03 to 2.09 Å and 2 Al at 2.19 to 2.24 Å. One Mg lies on a 6-fold site of Al, with 6 O at 1.92 to 2.16 Å. Those two atoms are 4.71 Å apart.", "relaxation_energy_eV": {"HSE06": 1.83, "DD-r²SCAN": 1.98, "HISS": 2.0, "r²SCAN": 1.74}, "phonon_energy_meV": {"HSE06": 42, "DD-r²SCAN": 40, "HISS": 41, "r²SCAN": 41}, "Huang_Rhys_factor": {"HSE06": 38.0, "DD-r²SCAN": 43.0, "HISS": 43.0, "r²SCAN": 36.0}}, {"charge": -1, "net_spin_μB": 1, "structure_in_HSE06": "One Cu lies between the sites, with 2 Al at 2.13 to 2.35 Å and 6 O at 2.14 to 2.18 Å. One Mg lies on a 6-fold site of Al, with 6 O at 1.90 to 2.20 Å and 1 Al at 2.48 Å. Those two atoms are 4.60 Å apart.", "relaxation_is_a_rough_one_from_an_extended_curve_in": "HSE06, DD-r²SCAN, HISS and r²SCAN", "relaxation_energy_eV": {"HSE06": 1.58, "DD-r²SCAN": 2.16, "HISS": 2.21, "r²SCAN": 1.69}, "phonon_energy_meV": {"HSE06": 43, "DD-r²SCAN": 44, "HISS": 45, "r²SCAN": 42}, "Huang_Rhys_factor": {"HSE06": 31.0, "DD-r²SCAN": 44.0, "HISS": 44.0, "r²SCAN": 35.0}}], "electron_capture": {"reaction": "Mg_Al–Cu_i(0) + e⁻ → Mg_Al–Cu_i(-1)", "centre": "neutral", "energy_released_eV": {"HSE06": 0.2, "DD-r²SCAN": 1.1, "HISS": 0.75, "r²SCAN": 0.08}, "barrier_rests_on_an_extended_curve_in": "HSE06, DD-r²SCAN, HISS and r²SCAN", "Marcus's_barrier_eV": {"HSE06": 0.33, "DD-r²SCAN": 0.12, "HISS": 0.22, "r²SCAN": 0.39}, "absorbed_light_that_frees_the_carrier_eV": {"HSE06": 2.03, "DD-r²SCAN": 3.08, "HISS": 2.75, "r²SCAN": 1.82}, "direct_multiphonon_cross_section_at_300_K_cm²": {"HSE06": 2.5e-18, "DD-r²SCAN": 5.1e-15, "HISS": 9.7e-17, "r²SCAN": 2.7e-19}, "its_range_among_the_hybrids_in_decades": 3.3, "in_HSE06": {"coupling_eV_per_u½Å": 0.26, "coupling_taken_at": "Mg_Al–Cu_i(-1)", "Sommerfeld_factor_at_300_K": 1.0, "coefficient_at_300_K_cm³_per_s": 4.7e-11, "cross_section_cm²": {"150 K": 6e-21, "450 K": 4.5e-17}, "its_activation_energy_near_300_K_eV": 0.21}}, "hole_capture": {"reaction": "Mg_Al–Cu_i(-1) + h⁺ → Mg_Al–Cu_i(0)", "centre": "attractive", "energy_released_eV": {"HSE06": 7.91, "DD-r²SCAN": 9.05, "HISS": 8.7, "r²SCAN": 7.07}, "barrier_on_the_curves_eV": {"HSE06": "over 2.5", "DD-r²SCAN": "over 2.5", "HISS": "over 2.5", "r²SCAN": "over 2.5"}, "Marcus's_barrier_eV": {"HSE06": "over 2.5", "DD-r²SCAN": "over 2.5", "HISS": "over 2.5", "r²SCAN": "over 2.5"}, "emitted_light_eV": {"HSE06": 6.08, "DD-r²SCAN": 7.07, "HISS": 6.69, "r²SCAN": 5.33}, "its_width_at_0_K_eV": {"HSE06": 0.73, "DD-r²SCAN": 0.73, "HISS": 0.74, "r²SCAN": 0.73}, "doubts_on_the_cross_section": "In HSE06 the capture releases over three times its relaxation energy, where one vibration gives far too little, and other routes usually take over. An attractive centre often captures much faster through its hydrogen-like states.", "direct_multiphonon_cross_section_at_300_K_cm²": {"HSE06": "under 1e-24", "DD-r²SCAN": "under 1e-24", "HISS": "under 1e-24", "r²SCAN": "under 1e-24"}, "in_HSE06": {"coupling_eV_per_u½Å": 0.029, "coupling_taken_at": "Mg_Al–Cu_i(-1)", "Sommerfeld_factor_at_300_K": 15.0}}, "agreement_between_methods": {"the_level_lies": {"in the gap's upper half": "HSE06, DD-r²SCAN, HISS and r²SCAN"}, "the_lower_barrier_on_the_curves_is": {"the electron's": "HSE06, DD-r²SCAN, HISS and r²SCAN"}, "the_electron's_capture_is": {"not inverted": "HSE06, DD-r²SCAN, HISS and r²SCAN"}, "the_hole's_capture_is": {"inverted": "HSE06, DD-r²SCAN, HISS and r²SCAN"}, "range_of_λ_among_the_hybrids_as_percent_of_its_mean": 21}, "atoms_in_HSE06": {"orbital_that_takes_the_carrier": "By Löwdin's projections at x = 0.5 and one k-point, which can make like atoms differ, it has 26% on Al1 (mostly s), 12% on Cu1 (mostly s), 7% on O4 (mostly p), 7% on O5 (mostly p) and 7% on O6 (mostly p), and 11% on the half of the atoms that is furthest from the defect.", "bonds_and_near_distances_that_change_most_Å_from_0_to_-1": ["Al1–O6 2.070 → 2.379", "Al1–O5 2.070 → 2.379", "Al1–O4 2.070 → 2.378", "O6–Al4 2.018 → 1.872", "O5–Al3 2.018 → 1.872", "Al2–O4 2.018 → 1.872"], "columns": "atom | place at x = 0, in Å from the defect's middle | move to x = 1, in Å | moments at x = 0 and 1, in μB | Bader charges likewise", "nearest_atoms": ["Cu1 | 0.00 0.00 2.36 | 0.00 0.00 -0.18 | 0.00 0.23 | 0.55 0.12", "Mg1 | 0.00 0.00 -2.36 | 0.00 0.00 -0.07 | 0.00 0.00 | 1.74 1.74", "O1 | -1.01 1.48 -3.03 | -0.01 0.01 -0.01 | 0.00 0.00 | -1.72 -1.72", "O2 | -0.78 -1.62 -3.03 | 0.00 -0.01 -0.01 | 0.00 0.00 | -1.72 -1.72", "O3 | 1.79 0.13 -3.03 | 0.01 0.00 -0.01 | 0.00 0.00 | -1.72 -1.72", "O4 | -0.94 -1.46 1.30 | -0.15 -0.20 0.06 | 0.00 0.10 | -1.67 -1.69", "O5 | -0.79 1.55 1.30 | -0.09 0.23 0.06 | 0.00 0.10 | -1.67 -1.69", "O6 | 1.73 -0.09 1.30 | 0.25 -0.03 0.06 | 0.00 0.10 | -1.67 -1.69", "O7 | -1.69 0.08 3.58 | 0.02 0.01 -0.01 | 0.00 0.00 | -1.68 -1.70", "O8 | 0.92 1.42 3.58 | 0.00 -0.02 -0.01 | 0.00 0.00 | -1.68 -1.70", "O9 | 0.78 -1.50 3.58 | -0.02 0.01 -0.01 | 0.00 0.00 | -1.68 -1.70", "O10 | 0.77 -1.31 -0.82 | 0.03 -0.01 -0.05 | 0.00 0.02 | -1.72 -1.73", "O11 | -1.52 -0.01 -0.82 | -0.02 -0.02 -0.05 | 0.00 0.02 | -1.72 -1.74", "O12 | 0.75 1.32 -0.82 | -0.01 0.03 -0.05 | 0.00 0.02 | -1.72 -1.73", "Al1 | 0.00 0.00 0.17 | 0.00 0.00 -0.12 | 0.00 0.24 | 2.56 2.35", "Al2 | -2.42 -1.40 2.67 | 0.01 -0.03 0.00 | 0.00 0.01 | 2.59 2.58", "Al3 | -0.01 2.80 2.67 | -0.03 0.01 0.00 | 0.00 0.01 | 2.59 2.58", "Al4 | 2.43 -1.39 2.67 | 0.02 0.02 0.00 | 0.00 0.01 | 2.59 2.58"]}, "curves_in_HSE06": {"columns": "x | Q in u½Å | the cell's energy in eV above its own minimum, of Mg_Al–Cu_i(0) | of Mg_Al–Cu_i(-1). Brackets mark a point that the curve leaves out, as one charge's electrons are changing their state there or before it, and a dash one that wasn't obtained.", "points": ["-1.13 | -3.08 | 2.656 | (3.248)", "-0.87 | -2.38 | 1.444 | (2.050)", "-0.60 | -1.65 | 0.631 | (1.245)", "-0.31 | -0.84 | 0.154 | (0.764)", "0.00 | 0.00 | 0.000 | (0.566)", "0.25 | 0.68 | 0.092 | (0.510)", "0.50 | 1.36 | 0.363 | 0.333", "0.75 | 2.05 | 0.809 | 0.098", "1.00 | 2.73 | 1.432 | 0.000", "1.31 | 3.57 | 2.442 | 0.162", "1.59 | 4.33 | 3.607 | 0.604", "1.89 | 5.16 | 5.119 | 1.399", "2.21 | 6.05 | 6.999 | 2.595"]}, "host_crystal": {"primitive_cell_Å": ["-4.7596 0.0000 0.0000", "2.3798 -4.1219 0.0000", "-2.3798 1.3740 4.3321"], "supercell_matrix": [[-2, -3, -1], [0, 2, -1], [3, 0, -1]], "nearest_image_Å": 12.7, "means_over_directions_in_r²SCAN": {"optical_permittivity": 3.1, "static_permittivity": 10.1, "mean_longitudinal_optical_phonon_meV": 108}, "masses_of_one_band_and_valley_in_HSE06": {"electron": {"density_of_states": 0.38, "harmonic_mean": 0.38}, "hole": {"density_of_states": 2.1, "harmonic_mean": 0.9}}}, "notes_on_the_results": {"notes_with_values_in_HSE06_unless_they_name_another_method": ["This Mg_Al–Cu_i(0) lies 0.09 eV above the lowest that was found at that charge, and so is metastable. The level between the two charges' lowest states is at 8.00 eV from the valence band's edge.", "In Mg_Al–Cu_i(0) the parts have moved apart.", "In Mg_Al–Cu_i(-1) the parts have moved apart."]}, "run_times": ["HSE06 relaxation and search for lower electronic states in our DFT code, 4 runs (191 atoms): 23 to 55 s each on one H100.", "HSE06 in our DFT code: both charges' relaxations, the points of both curves, and the searches for lower electronic states (191 atoms): 167 s on one H100.", "HSE06 relaxation of the perfect supercell, and band edges in the primitive cell, in our DFT code (190 atoms): 22 s on one H200.", "HSE06 electron–phonon couplings with the band edges in our DFT code (191 atoms): 81 s on one H100.", "DD-r²SCAN in our DFT code: both charges' relaxations, the points of both curves, and the searches for lower electronic states (191 atoms): 234 s on one H100.", "DD-r²SCAN relaxation of the perfect supercell, and band edges in the primitive cell, in our DFT code (190 atoms): 14 s on one H200.", "HISS in our DFT code: both charges' relaxations, the points of both curves, and the searches for lower electronic states (191 atoms): 285 s on one H100.", "HISS relaxation of the perfect supercell, and band edges in the primitive cell, in our DFT code (190 atoms): 28 s on one H200.", "r²SCAN in our DFT code: both charges' relaxations, the points of both curves, and the searches for lower electronic states (191 atoms): 583 s on 32 vCPUs (Intel Xeon 6975P-C).", "r²SCAN relaxation of the perfect supercell, and band edges in the primitive cell, in our DFT code (190 atoms): 12 s on 32 vCPUs (AMD EPYC)."]}